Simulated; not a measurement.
{"formula": "Cs3Y2PuTe6", "space_group": "C2/m", "property": "electric field gradients and quadrupole couplings", "method": {"name": "r²SCAN+rVV10", "program": "dft", "known_error": "In our tests on 74 crystals, none a known magnet or with a U, 83 quadrupole couplings lay typically 10% from the measured ones, but small ones can be far off, and in four salts with nearly degenerate d orbitals Fe's Mössbauer splittings were mostly 1.6 to 3 times too large."}, "notes": ["The gradients are for atoms at rest. Vzz is the tensor's principal value of largest size. A coupling is the size of eQVzz/h, for the isotope's tabulated quadrupole moment Q (Stone, IAEA, INDC(NDS)-0833, 2021). A site's number counts its element's sites in the structure's order.", "Spin–orbit coupling is left out, which can move the gradients at and beside Pu and Te. In our tests it moved some heavy elements' by next to nothing, and Bi's in Bi₂Se₃ by over half.", "The gradients are those of the magnetic state, whose order, uneven filling of the orbitals or slight distortion can give a site a gradient or an asymmetry that the structure's symmetry forbids. Where it makes a site's atoms differ, the largest is given. An NQR line leaves out the hyperfine field of that order, which would split it.", "The remaining notes are on the crystal's structure and ground state.", "A partly filled 5f shell has several states in r²SCAN, and a calculation can end in one that is up to 0.1 eV per atom above the lowest, with another gap and another ranking of the magnetic orders.", "With moments on an open 5f shell, the gap in r²SCAN+rVV10 was typically one to two thirds of HSE06's in our tests, both without spin–orbit coupling, which may narrow them.", "r²SCAN+rVV10 can choose the wrong magnetic order, or give one to a crystal that really has none."], "caution": "The crystal's structure or ground state is in some doubt; see the notes after the results.", "values": {"sites": {"Cs1": {"Vzz_1e21_V_per_m2": -10.1, "asymmetry": 0.01, "Vzz_axis": "at 41° to its shortest bond (to Te)", "isotope": "133Cs", "quadrupole_coupling_size_MHz": 0.841, "highest_NQR_line_MHz": 0.18}, "Cs2": {"Vzz_1e21_V_per_m2": -10.0, "asymmetry": 0.01, "Vzz_axis": "at 43° to its shortest bond (to Te)", "isotope": "133Cs", "quadrupole_coupling_size_MHz": 0.831, "highest_NQR_line_MHz": 0.178}, "Y": {"Vzz_1e21_V_per_m2": 0.5, "asymmetry": 0.02}, "Pu": {"Vzz_1e21_V_per_m2": null}, "Te1": {"Vzz_1e21_V_per_m2": -3.42, "asymmetry": 0.57}, "Te2": {"Vzz_1e21_V_per_m2": 1.39, "asymmetry": 0.75}}}, "structure": {"cell": {"a": 7.891, "b": 13.606, "c": 9.22, "beta": 106.54}, "sites": [["Cs", "2a", 0, 0, 0], ["Cs", "4g", 0, 0.3347, 0], ["Y", "4h", 0, 0.1668, 0.5], ["Pu", "2d", 0, 0.5, 0.5], ["Te", "4i", 0.2251, 0, 0.6917], ["Te", "8j", 0.2335, 0.331, 0.6922]], "relaxed_in": "r²SCAN+rVV10", "starting_structure": "a calculated one from the Alexandria database"}, "ground_state": {"method": "r²SCAN+rVV10", "program": "dft", "energy_above_hull_meV_per_atom": 1, "magnetic_order": "ferromagnetic", "kind_of_order_is_decided_in_this_method": false}, "notes_on_the_results": {"notes": ["In 10²¹ V/m², Vzz comes out as +7.0 (asymmetry 0.50) at Pu. That isn't given as a value, since the f shell may be partly filled, and this calculation can't be relied on for which of its orbitals are filled.", "The remaining notes are on the crystal's structure and ground state.", "The ground state's moments on plutonium are the spins alone, without the orbital moments that spin–orbit coupling brings. The real moments on plutonium, and their order, may be quite different, or they may vanish.", "The magnetic order is undecided, since the lowest states are too close to rank with confidence.", "The gap depends on the order: in r²SCAN+rVV10 and on the same k-points, another state, with opposed spins and no net moment, has a gap that is 0.15 eV wider."]}, "run_times": {"this_property": ["r²SCAN+rVV10 single point with electric field gradients (12 atoms, 96 k-points, spin-polarised): 2.8 min on 16 vCPUs (Intel Xeon)."]}}